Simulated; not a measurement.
{"property": "core-level binding energies and their shifts (XPS)", "surface": "bare Cu(111)", "species": "What this step leaves on the surface.", "step": "Dissociative adsorption, on bare Cu(111): BH₃ monomer dissociates at its bond to H", "equation": "BH₃ → BH₂* + H*", "notation": "A star marks what is bound to the surface. BH₃ arrives as a monomer. Such compounds can form dimers or chains, and the energies leave out what it takes to part those.", "molecules": ["BH₃, borane"], "structure_from": "r²SCAN+rVV10 in our DFT code relaxed it, after a search with a learned potential. In that functional the step's energy is -1.33 eV, where a negative one is downhill. That doesn't show that the step occurs, and the product may have lower forms.", "series": ["Core levels after a step on several surfaces: BH₃ monomer dissociates at its bond to H, changing the surface", "Core levels after a step on bare Cu(111): BL₃ dissociates at its bond to L, changing the ligand L"], "slab": "The slab was cut from the bulk crystal, with 4 atomic layers. The lowest 2 are held at the bulk's places. Here its cell has 64 Cu, B and 3 H in all, on 0.88 nm², which makes 1.14 of the added species per nm².", "definition": "A binding energy is the energy that takes one electron out of that atom's core shell, with the other electrons relaxed and the nuclei held, as in the main line of an X-ray photoelectron spectrum (XPS). It counts from the Fermi level. For a shift from a gas, the clean face's work function is added. A shift is this line less the other, so that a positive one is a higher binding energy. Its initial-state part is the change in the depth of the shell's Kohn–Sham level without a hole, and its final-state part is the rest, which is negative where the hole is better screened. Satellites, multiplets and vibrations are left out.", "method": "Plane-wave PAW DFT in VASP 6.6.1, in r²SCAN, RPBE and PBEsol, all on that one structure, with a cutoff of 450 eV, real-space projectors, Gaussian smearing of 0.15 eV, a shifted 4×4 mesh, and the Coulomb kernel cut off across the vacuum. The PAW files are Cu, B and H. Each energy is the difference of two self-consistent total energies, with and without the hole (ΔSCF). The hole is spherical and has no spin, and the rest of the core is frozen. The runs have no spin. The electron goes to the Fermi level. Our own classical correction, for a charge and its mirror image with the calculated dipole, takes out the repulsion of the hole's periodic images. Charges are Bader's, from critic2, and count the hole's own. They're only a rough guide to a shift, since a hole makes its atom's basin swell, and the border between two atoms of one element moves easily. So a species' gain of Bader electrons overstates what the hole draws from the slab, most of all where its atom is bonded to the surface. A bond here is a distance within about 0.4 Å of the sum of two covalent radii.", "scale": "The calculation gives only differences, so each functional is made to match one measured line of each element, which no shift depends on: B 1s at 199.98 eV in BCl3 gas (as given by Beach, 1985); Cu 2p3/2 at 932.7 eV from the Fermi level in copper (as given by the X-Ray Data Booklet).", "known_errors": "Our lab check was on faces of metals, clean and with atoms or small molecules. r²SCAN missed 19 measured shifts of the substrate's own top atoms by 0.07 eV on average, or 20% of their mean size (RPBE by 0.06 eV and PBEsol by 0.06 eV), and by 0.1 at most, and had the right sign in 15 of the 15 of 0.2 eV or more. It missed 34 binding energies by 0.20 eV on average, or 0.05% (RPBE by 0.26 eV and PBEsol by 0.27 eV), and by 0.7 at most. In a change of those from one species or surface to another it missed by 0.29 eV, or 23% of the changes' mean size. That met our own marks. It had no case like this one, with such a species on this sort of substrate, so these values' errors may be larger. On the molecules by which we chose the PAW files, r²SCAN's shifts differed on average from those of all-electron PySCF, whose whole core relaxes, by 0.10 eV for B (3%; 5 molecules; 0.12 eV in the final-state part alone) and 0.09 eV for Cu (16%; 3 molecules; 0.10 eV in the final-state part alone). In tests on Al, Cu or Ru, a line moved by 0.02 eV on average and 0.07 at most with the holes twice as far apart, at the same coverage (6 holes, in PBEsol); by 0.01 eV on average and 0.02 at most with a finer k-mesh (6 holes, in PBEsol); by 0.04 eV on average and 0.14 at most with a cutoff of 600 eV and exact projectors (6 holes, in r²SCAN). At the top of a tall species the holes' distance moved one by 0.11 eV. No thicker slab of a metal was tested. No shift of a surface species from a free molecule was checked against measurements, and such a one also has the error of the face's vacuum level. The lines are for this coverage, and include the field of the species in the other cells. In three PBEsol tests outside metals, a quarter of the coverage moved a line by 0.14 to 0.37 eV, or 14 to 27% of the species' change to the vacuum level. A line also depends on its structure: bonds 0.02 Å shorter moved one molecule's Hf 4f by 0.22 eV.", "substrate": {"about": "Its own lines are of a hole in a supercell of 64 atoms of the bulk crystal, at the slab's calculated lattice. The scales' crystals have lattices of their own, so even a pure metal's line can differ a little from the one that sets its scale.", "binding_energy_eV": {"Cu 2p3/2": {"r²SCAN": 932.8, "RPBE": 932.81, "PBEsol": 932.81}}, "clean_face's_work_function_eV": {"r²SCAN": 4.85, "RPBE": 4.61, "PBEsol": 4.92}, "work_function_with_the_species_in_r²SCAN_eV": 4.9}, "lines": [{"line": "B 1s", "atom": "B1", "which_is": "B in BH2, bonded to 2 H, and to 3 Cu of the surface", "atoms_like_it_with_itself": 1, "bond_lengths_ang": {"H": [1.19, 1.27], "surface Cu": [2.01, 2.09, 2.12]}, "height_over_the_clean_face's_outermost_heavy_atom_ang": 1.5, "binding_energy_eV": {"r²SCAN": 187.91, "RPBE": 188.33, "PBEsol": 188.31}, "shifts": [{"from": "free BH3's B bonded to 3 H", "eV": {"r²SCAN": -5.08, "RPBE": -5.28, "PBEsol": -4.96}, "initial-state_part_in_r²SCAN_eV": 0.5, "final-state_part_in_r²SCAN_eV": -5.58}], "in_r²SCAN": {"bader_charge_without_and_with_the_hole_e": [0.91, -0.57], "species'_gain_of_bader_electrons_with_the_hole": 1.33, "correction_for_the_hole's_images_already_included_eV": 0.0}}, {"line": "Cu 2p3/2", "atom": "Cu2", "which_is": "surface Cu bonded to H and 9 Cu, and to B of the species", "atoms_like_it_with_itself": 1, "bond_lengths_ang": {"H": [1.72], "Cu": "2.51 to 2.57", "species B": [2.01]}, "height_over_the_clean_face's_outermost_heavy_atom_ang": 0.1, "binding_energy_eV": {"r²SCAN": 933.01, "RPBE": 933.02, "PBEsol": 933.04}, "shifts": [{"from": "the substrate's own line", "eV": {"r²SCAN": 0.21, "RPBE": 0.21, "PBEsol": 0.23}, "initial-state_part_in_r²SCAN_eV": 0.45, "final-state_part_in_r²SCAN_eV": -0.24}], "in_r²SCAN": {"bader_charge_without_and_with_the_hole_e": [0.09, 0.6], "correction_for_the_hole's_images_already_included_eV": 0.0}}, {"line": "Cu 2p3/2", "atom": "Cu3", "which_is": "surface Cu bonded to H and 9 Cu", "atoms_like_it_with_itself": 3, "bond_lengths_ang": {"H": [1.73], "Cu": "2.51 to 2.55"}, "height_over_the_clean_face's_outermost_heavy_atom_ang": 0.1, "binding_energy_eV": {"r²SCAN": 932.68, "RPBE": 932.7, "PBEsol": 932.7}, "shifts": [{"from": "the substrate's own line", "eV": {"r²SCAN": -0.12, "RPBE": -0.11, "PBEsol": -0.11}, "initial-state_part_in_r²SCAN_eV": -0.16, "final-state_part_in_r²SCAN_eV": 0.04}], "in_r²SCAN": {"bader_charge_without_and_with_the_hole_e": [0.07, 0.56], "range_of_the_like_atoms'_initial-state_shifts_from_this_one_eV": [-0.07, 0.02], "correction_for_the_hole's_images_already_included_eV": 0.0}}, {"line": "Cu 2p3/2", "atom": "Cu4", "which_is": "surface Cu bonded to 9 Cu, and to B of the species", "atoms_like_it_with_itself": 2, "bond_lengths_ang": {"Cu": "2.51 to 2.56", "species B": [2.12]}, "height_over_the_clean_face's_outermost_heavy_atom_ang": 0.0, "binding_energy_eV": {"r²SCAN": 932.83, "RPBE": 932.83, "PBEsol": 932.83}, "shifts": [{"from": "the substrate's own line", "eV": {"r²SCAN": 0.02, "RPBE": 0.02, "PBEsol": 0.02}, "initial-state_part_in_r²SCAN_eV": 0.1, "final-state_part_in_r²SCAN_eV": -0.08}], "in_r²SCAN": {"bader_charge_without_and_with_the_hole_e": [-0.01, 0.47], "range_of_the_like_atoms'_initial-state_shifts_from_this_one_eV": [0.0, 0.06], "correction_for_the_hole's_images_already_included_eV": 0.0}}], "agreement_of_the_functionals": {"shifts_whose_sign_they_agree_on": 3, "shifts_whose_sign_they_disagree_on": 0, "other_shifts_within_0.1_eV_of_zero_in_one_or_more": 1, "their_mean_span": "0.09 eV, or 7% of the shifts' mean size"}, "clean_face's_top_atoms'_binding_energies_in_r²SCAN_eV": ["Cu bonded to 9 Cu, 0.0 Å deep: 932.48", "Cu bonded to 12 Cu, 2.0 Å deep: 932.77"], "structure": {"about": "In Å, with z along the outward normal. The atoms with lines are numbered, and the rest of the species and the slab's nearest atoms follow.", "cell_ang": [[10.07, 0.0, 0.0], [-5.035, 8.721, 0.0], [0.0, 0.0, 19.0]], "atoms": ["B1 0.00 0.00 0.00", "Cu2 1.23 0.67 -1.44", "Cu3 1.19 5.01 -1.46", "Cu4 -0.08 -1.53 -1.47", "H -0.55 -0.27 1.02", "H 1.11 0.56 0.28", "H -0.08 4.29 -0.52", "Cu -1.34 0.64 -1.47", "Cu 2.44 1.37 -3.52", "Cu -1.32 -3.71 -1.52", "Cu 2.43 7.18 -1.52", "Cu -0.08 2.84 -1.44", "Cu 3.74 0.65 -1.52", "Cu 2.49 2.84 -1.53", "Cu 2.44 5.73 -3.52", "Cu 1.19 -3.71 -1.52", "Cu -1.33 5.01 -1.46", "Cu -0.07 -2.97 -3.55", "Cu 2.46 -1.54 -1.51", "Cu -0.07 7.21 -1.52", "Cu -1.32 -0.81 -3.56", "Cu 1.19 -0.80 -3.54", "Cu 1.19 3.55 -3.55", "Cu -0.06 1.39 -3.51", "Cu -0.07 5.74 -3.55", "Cu -1.33 7.91 -3.54", "Cu 1.20 7.92 -3.54", "Cu 3.71 -5.17 -3.55", "Cu 3.72 3.56 -3.56", "Cu 2.47 -3.00 -3.53"]}, "run_times": ["the ground state of a slab in VASP, in PBEsol and then RPBE and then r²SCAN (68 atoms): 1,203 s on 16 vCPUs (Intel Xeon).", "a core hole of a slab in VASP, in PBEsol and then RPBE and then r²SCAN, 4 runs (68 atoms): 1,207 to 1,507 s each on 16 vCPUs (Intel Xeon)."]}